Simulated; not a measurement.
{"formula": "Ba3B6O11F2", "space_group": "P2_1", "property": "Raman spectrum", "method": {"name": "harmonic modes at Γ, from force constants, Born charges and Raman tensors by perturbation theory in r²SCAN, with Placzek's formula for a powder's areas at 532 nm and 300 K, off resonance", "program": "The DFT code, with our own scripts for the modes, their symmetries and their areas", "known_error": "In our tests on 40 insulators, half of 110 measured Raman lines were met within 1.4%, and nine in ten within 7%; the line of largest area was the one that is measured strongest in 8 of 10 crystals (whose spectra we took from memory), and no efficiency was set against a measured one."}, "notes": ["Strongest means of largest area. Widths aren't calculated, and a narrow line may stand taller.", "Only a few kinds of bond are examined in naming a mode's motion, so it may also stretch others.", "Polar modes are given at their transverse frequencies, with only the Raman area that is scattered within about 15 cm⁻¹ of those. Their longitudinal and oblique waves scatter at other frequencies, and are left out of the lines, the total and the shares.", "Stability away from Γ wasn't calculated.", "The remaining notes are on the crystal's structure and ground state.", "The gap in r²SCAN is typically 20 to 30% too narrow, by our tests."], "caution": "Some of these results are doubtful; see the notes after them.", "structure": {"cell": {"a": 6.571, "b": 8.521, "c": 9.696, "beta": 101.27}, "sites": [["Ba", "2a", 0.0054, 0, 0.2398], ["Ba", "2a", 0.4363, 0.1537, 0.9649], ["Ba", "2a", 0.4383, 0.6465, 0.4578], ["B", "2a", 0.0052, 0.3202, 0.4524], ["B", "2a", 0.0791, 0.6274, 0.1358], ["B", "2a", 0.0821, 0.8528, 0.9338], ["B", "2a", 0.0916, 0.0959, 0.6349], ["B", "2a", 0.289, 0.3818, 0.2026], ["B", "2a", 0.3091, 0.8596, 0.7335], ["O", "2a", 0.0067, 0.6761, 0.2648], ["O", "2a", 0.0538, 0.4765, 0.4483], ["O", "2a", 0.0578, 0.022, 0.9584], ["O", "2a", 0.1164, 0.2917, 0.1582], ["O", "2a", 0.1214, 0.773, 0.0692], ["O", "2a", 0.1415, 0.2207, 0.535], ["O", "2a", 0.1765, 0.7612, 0.6237], ["O", "2a", 0.2618, 0.8214, 0.8687], ["O", "2a", 0.2841, 0.5414, 0.1864], ["O", "2a", 0.2876, 0.0241, 0.6958], ["O", "2a", 0.4704, 0.307, 0.2637], ["F", "2a", 0.3583, 0.4359, 0.8874], ["F", "2a", 0.3675, 0.933, 0.3863]], "relaxed_in": "r²SCAN", "starting_structure": "a measured one from the Crystallography Open Database"}, "values": {"lines_allowed_by_symmetry": 129, "strongest_line_cm-1": 297, "strongest_line_percent_of_area": 7, "strongest_line_efficiency_1e-9_per_cm_per_sr": 4.0, "total_efficiency_1e-9_per_cm_per_sr": 59, "lines": [{"frequency_cm-1": 39, "symmetry": "A", "area_percent_of_strongest": null, "kinetic_energy_and_motion": "Ba 86%"}, {"frequency_cm-1": 73, "symmetry": "B", "area_percent_of_strongest": 5, "kinetic_energy_and_motion": "Ba 58%, F 29%"}, {"frequency_cm-1": 73, "symmetry": "A", "area_percent_of_strongest": 5, "kinetic_energy_and_motion": "Ba 70%, F 28%"}, {"frequency_cm-1": 74, "symmetry": "A", "area_percent_of_strongest": 6, "kinetic_energy_and_motion": "Ba 84%"}, {"frequency_cm-1": 77, "symmetry": "B", "area_percent_of_strongest": 14, "kinetic_energy_and_motion": "Ba 65%, F 20%"}, {"frequency_cm-1": 81, "symmetry": "A", "area_percent_of_strongest": 12, "kinetic_energy_and_motion": "Ba 75%"}, {"frequency_cm-1": 83, "symmetry": "B", "area_percent_of_strongest": 3, "kinetic_energy_and_motion": "Ba 76%, F 18%"}, {"frequency_cm-1": 85, "symmetry": "B", "area_percent_of_strongest": 7, "kinetic_energy_and_motion": "Ba 84%"}, {"frequency_cm-1": 88, "symmetry": "A", "area_percent_of_strongest": 13, "kinetic_energy_and_motion": "Ba 83%"}, {"frequency_cm-1": 93, "symmetry": "A", "area_percent_of_strongest": 15, "kinetic_energy_and_motion": "Ba 74%"}, {"frequency_cm-1": 95, "symmetry": "A", "area_percent_of_strongest": 11, "kinetic_energy_and_motion": "Ba 87%"}, {"frequency_cm-1": 97, "symmetry": "B", "area_percent_of_strongest": 4, "kinetic_energy_and_motion": "Ba 73%, F 24%"}, {"frequency_cm-1": 97, "symmetry": "A", "area_percent_of_strongest": 11, "kinetic_energy_and_motion": "Ba 86%"}, {"frequency_cm-1": 101, "symmetry": "B", "area_percent_of_strongest": 5, "kinetic_energy_and_motion": "Ba 75%, F 21%"}, {"frequency_cm-1": 111, "symmetry": "A", "area_percent_of_strongest": 4, "kinetic_energy_and_motion": "F 37%, O 30%, Ba 26%"}, {"frequency_cm-1": 117, "symmetry": "B", "area_percent_of_strongest": 5, "kinetic_energy_and_motion": "Ba 46%, O 42%"}, {"frequency_cm-1": 119, "symmetry": "A", "area_percent_of_strongest": 15, "kinetic_energy_and_motion": "Ba 47%, O 36%"}, {"frequency_cm-1": 123, "symmetry": "B", "area_percent_of_strongest": 3, "kinetic_energy_and_motion": "Ba 56%, O 28%"}, {"frequency_cm-1": 128, "symmetry": "A", "area_percent_of_strongest": 16, "kinetic_energy_and_motion": "O 47%, Ba 35%"}, {"frequency_cm-1": 139, "symmetry": "B", "area_percent_of_strongest": 5, "kinetic_energy_and_motion": "Ba 70%, O 19%"}, {"frequency_cm-1": 141, "symmetry": "A", "area_percent_of_strongest": 8, "kinetic_energy_and_motion": "F 54%, O 36%"}, {"frequency_cm-1": 153, "symmetry": "B", "area_percent_of_strongest": 7, "kinetic_energy_and_motion": "Ba 47%, O 33%"}, {"frequency_cm-1": 153, "symmetry": "A", "area_percent_of_strongest": 24, "kinetic_energy_and_motion": "O 46%, Ba 23%, F 21%"}, {"frequency_cm-1": 161, "symmetry": "B", "area_percent_of_strongest": 2, "kinetic_energy_and_motion": "O 52%, Ba 40%"}, {"frequency_cm-1": 164, "symmetry": "A", "area_percent_of_strongest": 15, "kinetic_energy_and_motion": "O 62%, F 19%"}, {"frequency_cm-1": 166, "symmetry": "B", "area_percent_of_strongest": 3, "kinetic_energy_and_motion": "F 50%, Ba 35%"}, {"frequency_cm-1": 179, "symmetry": "B", "area_percent_of_strongest": 5, "kinetic_energy_and_motion": "O 82%"}, {"frequency_cm-1": 195, "symmetry": "A", "area_percent_of_strongest": 16, "kinetic_energy_and_motion": "O 87%"}, {"frequency_cm-1": 197, "symmetry": "B", "area_percent_of_strongest": 16, "kinetic_energy_and_motion": "O 80%"}, {"frequency_cm-1": 208, "symmetry": "A", "area_percent_of_strongest": 22, "kinetic_energy_and_motion": "O 78%, B 15%"}, {"frequency_cm-1": 213, "symmetry": "B", "area_percent_of_strongest": 32, "kinetic_energy_and_motion": "O 80%"}, {"frequency_cm-1": 231, "symmetry": "B", "area_percent_of_strongest": 4, "kinetic_energy_and_motion": "O 73%, B 18%"}, {"frequency_cm-1": 238, "symmetry": "A", "area_percent_of_strongest": 23, "kinetic_energy_and_motion": "O 81%"}, {"frequency_cm-1": 241, "symmetry": "A", "area_percent_of_strongest": 20, "kinetic_energy_and_motion": "O 72%, B 15%"}, {"frequency_cm-1": 242, "symmetry": "B", "area_percent_of_strongest": 10, "kinetic_energy_and_motion": "F 75%"}, {"frequency_cm-1": 254, "symmetry": "A", "area_percent_of_strongest": 21, "kinetic_energy_and_motion": "F 80%"}, {"frequency_cm-1": 255, "symmetry": "A", "area_percent_of_strongest": 38, "kinetic_energy_and_motion": "F 72%, O 18%"}, {"frequency_cm-1": 256, "symmetry": "B", "area_percent_of_strongest": 41, "kinetic_energy_and_motion": "O 73%, F 15%"}, {"frequency_cm-1": 258, "symmetry": "A", "area_percent_of_strongest": 18, "kinetic_energy_and_motion": "F 67%, O 20%"}, {"frequency_cm-1": 277, "symmetry": "A", "area_percent_of_strongest": 24, "kinetic_energy_and_motion": "O 52%, F 35%"}, {"frequency_cm-1": 282, "symmetry": "B", "area_percent_of_strongest": 2, "kinetic_energy_and_motion": "O 86%"}, {"frequency_cm-1": 285, "symmetry": "B", "area_percent_of_strongest": 28, "kinetic_energy_and_motion": "F 88%"}, {"frequency_cm-1": 287, "symmetry": "A", "area_percent_of_strongest": 34, "kinetic_energy_and_motion": "O 84%"}, {"frequency_cm-1": 293, "symmetry": "B", "area_percent_of_strongest": 92, "kinetic_energy_and_motion": "F 86%"}, {"frequency_cm-1": 297, "symmetry": "A", "area_percent_of_strongest": 100, "kinetic_energy_and_motion": "F 84%"}, {"frequency_cm-1": 302, "symmetry": "B", "area_percent_of_strongest": 37, "kinetic_energy_and_motion": "F 82%"}, {"frequency_cm-1": 310, "symmetry": "A", "area_percent_of_strongest": 17, "kinetic_energy_and_motion": "O 82%, B 16%"}, {"frequency_cm-1": 314, "symmetry": "B", "area_percent_of_strongest": 6, "kinetic_energy_and_motion": "O 77%, B 18%"}, {"frequency_cm-1": 320, "symmetry": "A", "area_percent_of_strongest": 63, "kinetic_energy_and_motion": "O 85%"}, {"frequency_cm-1": 324, "symmetry": "B", "area_percent_of_strongest": 1, "kinetic_energy_and_motion": "O 84%"}, {"frequency_cm-1": 335, "symmetry": "B", "area_percent_of_strongest": 5, "kinetic_energy_and_motion": "O 87%"}, {"frequency_cm-1": 361, "symmetry": "A", "area_percent_of_strongest": 25, "kinetic_energy_and_motion": "O 91%"}, {"frequency_cm-1": 364, "symmetry": "B", "area_percent_of_strongest": 3, "kinetic_energy_and_motion": "O 90%"}, {"frequency_cm-1": 368, "symmetry": "A", "area_percent_of_strongest": 12, "kinetic_energy_and_motion": "O 87%"}, {"frequency_cm-1": 379, "symmetry": "A", "area_percent_of_strongest": 57, "kinetic_energy_and_motion": "O 86%"}, {"frequency_cm-1": 394, "symmetry": "B", "area_percent_of_strongest": 7, "kinetic_energy_and_motion": "O 82%, B 17%"}, {"frequency_cm-1": 410, "symmetry": "B", "area_percent_of_strongest": 2, "kinetic_energy_and_motion": "O 86%"}, {"frequency_cm-1": 443, "symmetry": "A", "area_percent_of_strongest": 7, "kinetic_energy_and_motion": "O 89%"}, {"frequency_cm-1": 456, "symmetry": "B", "area_percent_of_strongest": 2, "kinetic_energy_and_motion": "O 91%"}, {"frequency_cm-1": 456, "symmetry": "A", "area_percent_of_strongest": 8, "kinetic_energy_and_motion": "O 90%"}, {"frequency_cm-1": 462, "symmetry": "B", "area_percent_of_strongest": 17, "kinetic_energy_and_motion": "O 90%"}, {"frequency_cm-1": 462, "symmetry": "A", "area_percent_of_strongest": 8, "kinetic_energy_and_motion": "O 85%"}, {"frequency_cm-1": 479, "symmetry": "B", "area_percent_of_strongest": 9, "kinetic_energy_and_motion": "O 84%, B 16%"}, {"frequency_cm-1": 484, "symmetry": "A", "area_percent_of_strongest": 6, "kinetic_energy_and_motion": "O 88%"}, {"frequency_cm-1": 488, "symmetry": "A", "area_percent_of_strongest": 10, "kinetic_energy_and_motion": "O 86%"}, {"frequency_cm-1": 497, "symmetry": "B", "area_percent_of_strongest": 6, "kinetic_energy_and_motion": "O 91%"}, {"frequency_cm-1": 513, "symmetry": "B", "area_percent_of_strongest": 1, "kinetic_energy_and_motion": "O 85%"}, {"frequency_cm-1": 532, "symmetry": "A", "area_percent_of_strongest": 1, "kinetic_energy_and_motion": "O 77%, B 22%"}, {"frequency_cm-1": 549, "symmetry": "B", "area_percent_of_strongest": "<1", "kinetic_energy_and_motion": "O 81%, B 19%"}, {"frequency_cm-1": 574, "symmetry": "B", "area_percent_of_strongest": 2, "kinetic_energy_and_motion": "O 75%, B 25%"}, {"frequency_cm-1": 594, "symmetry": "A", "area_percent_of_strongest": 5, "kinetic_energy_and_motion": "O 79%, B 21%"}, {"frequency_cm-1": 602, "symmetry": "B", "area_percent_of_strongest": "<1", "kinetic_energy_and_motion": "O 64%, B 35%"}, {"frequency_cm-1": 616, "symmetry": "B", "area_percent_of_strongest": 1, "kinetic_energy_and_motion": "O 63%, B 37%"}, {"frequency_cm-1": 616, "symmetry": "A", "area_percent_of_strongest": 5, "kinetic_energy_and_motion": "O 78%, B 22%"}, {"frequency_cm-1": 621, "symmetry": "A", "area_percent_of_strongest": 14, "kinetic_energy_and_motion": "O 72%, B 28%"}, {"frequency_cm-1": 626, "symmetry": "B", "area_percent_of_strongest": 2, "kinetic_energy_and_motion": "O 69%, B 31%"}, {"frequency_cm-1": 648, "symmetry": "B", "area_percent_of_strongest": 2, "kinetic_energy_and_motion": "O 58%, B 42%"}, {"frequency_cm-1": 657, "symmetry": "A", "area_percent_of_strongest": 23, "kinetic_energy_and_motion": "O 57%, B 43%"}, {"frequency_cm-1": 661, "symmetry": "A", "area_percent_of_strongest": 7, "kinetic_energy_and_motion": "O 66%, B 34%"}, {"frequency_cm-1": 686, "symmetry": "A", "area_percent_of_strongest": 18, "kinetic_energy_and_motion": "B 55%, O 45%"}, {"frequency_cm-1": 687, "symmetry": "B", "area_percent_of_strongest": 4, "kinetic_energy_and_motion": "O 66%, B 34%"}, {"frequency_cm-1": 705, "symmetry": "A", "area_percent_of_strongest": 19, "kinetic_energy_and_motion": "O 64%, B 36%"}, {"frequency_cm-1": 711, "symmetry": "B", "area_percent_of_strongest": 5, "kinetic_energy_and_motion": "B 56%, O 44%"}, {"frequency_cm-1": 718, "symmetry": "B", "area_percent_of_strongest": 2, "kinetic_energy_and_motion": "O 74%, B 26%"}, {"frequency_cm-1": 719, "symmetry": "A", "area_percent_of_strongest": 4, "kinetic_energy_and_motion": "B 54%, O 46%"}, {"frequency_cm-1": 724, "symmetry": "A", "area_percent_of_strongest": 6, "kinetic_energy_and_motion": "O 84%, B 16%"}, {"frequency_cm-1": 726, "symmetry": "B", "area_percent_of_strongest": 2, "kinetic_energy_and_motion": "B 70%, O 30%"}, {"frequency_cm-1": 748, "symmetry": "A", "area_percent_of_strongest": 10, "kinetic_energy_and_motion": "B 57%, O 43%"}, {"frequency_cm-1": 763, "symmetry": "B", "area_percent_of_strongest": "<1", "kinetic_energy_and_motion": "O 63%, B 37%"}, {"frequency_cm-1": 774, "symmetry": "B", "area_percent_of_strongest": "<1", "kinetic_energy_and_motion": "O 78%, B 22%"}, {"frequency_cm-1": 777, "symmetry": "A", "area_percent_of_strongest": 3, "kinetic_energy_and_motion": "O 55%, B 45%; stretches B–O"}, {"frequency_cm-1": 779, "symmetry": "B", "area_percent_of_strongest": 2, "kinetic_energy_and_motion": "O 61%, B 39%"}, {"frequency_cm-1": 803, "symmetry": "A", "area_percent_of_strongest": 3, "kinetic_energy_and_motion": "O 55%, B 45%; stretches B–O"}, {"frequency_cm-1": 815, "symmetry": "A", "area_percent_of_strongest": 2, "kinetic_energy_and_motion": "B 52%, O 48%; stretches B–O"}, {"frequency_cm-1": 835, "symmetry": "B", "area_percent_of_strongest": 1, "kinetic_energy_and_motion": "B 57%, O 42%; stretches B–O"}, {"frequency_cm-1": 859, "symmetry": "A", "area_percent_of_strongest": 7, "kinetic_energy_and_motion": "B 60%, O 40%; stretches B–O"}, {"frequency_cm-1": 866, "symmetry": "B", "area_percent_of_strongest": 4, "kinetic_energy_and_motion": "B 56%, O 44%; stretches B–O"}, {"frequency_cm-1": 867, "symmetry": "A", "area_percent_of_strongest": 7, "kinetic_energy_and_motion": "B 53%, O 47%; stretches B–O"}, {"frequency_cm-1": 872, "symmetry": "B", "area_percent_of_strongest": 3, "kinetic_energy_and_motion": "B 54%, O 46%; stretches B–O"}, {"frequency_cm-1": 891, "symmetry": "A", "area_percent_of_strongest": 1, "kinetic_energy_and_motion": "B 51%, O 49%; stretches B–O"}, {"frequency_cm-1": 894, "symmetry": "B", "area_percent_of_strongest": 1, "kinetic_energy_and_motion": "B 56%, O 44%; stretches B–O"}, {"frequency_cm-1": 916, "symmetry": "B", "area_percent_of_strongest": "<1", "kinetic_energy_and_motion": "B 51%, O 49%; stretches B–O"}, {"frequency_cm-1": 920, "symmetry": "A", "area_percent_of_strongest": "<1", "kinetic_energy_and_motion": "B 59%, O 41%; stretches B–O"}, {"frequency_cm-1": 934, "symmetry": "B", "area_percent_of_strongest": 1, "kinetic_energy_and_motion": "B 52%, O 48%; stretches B–O"}, {"frequency_cm-1": 939, "symmetry": "A", "area_percent_of_strongest": 2, "kinetic_energy_and_motion": "O 51%, B 49%; stretches B–O"}, {"frequency_cm-1": 955, "symmetry": "A", "area_percent_of_strongest": 17, "kinetic_energy_and_motion": "B 53%, O 47%; stretches B–O"}, {"frequency_cm-1": 972, "symmetry": "B", "area_percent_of_strongest": 6, "kinetic_energy_and_motion": "B 58%, O 42%; stretches B–O"}, {"frequency_cm-1": 1016, "symmetry": "B", "area_percent_of_strongest": 3, "kinetic_energy_and_motion": "B 74%, O 26%; stretches B–O"}, {"frequency_cm-1": 1018, "symmetry": "A", "area_percent_of_strongest": 6, "kinetic_energy_and_motion": "B 54%, O 46%; stretches B–O"}, {"frequency_cm-1": 1023, "symmetry": "A", "area_percent_of_strongest": 7, "kinetic_energy_and_motion": "B 54%, O 46%; stretches B–O"}, {"frequency_cm-1": 1036, "symmetry": "A", "area_percent_of_strongest": 31, "kinetic_energy_and_motion": "B 55%, O 45%; stretches B–O"}, {"frequency_cm-1": 1046, "symmetry": "B", "area_percent_of_strongest": 4, "kinetic_energy_and_motion": "O 57%, B 43%; stretches B–O"}, {"frequency_cm-1": 1054, "symmetry": "B", "area_percent_of_strongest": 1, "kinetic_energy_and_motion": "B 53%, O 47%; stretches B–O"}, {"frequency_cm-1": 1058, "symmetry": "B", "area_percent_of_strongest": 6, "kinetic_energy_and_motion": "O 61%, B 39%; stretches B–O"}, {"frequency_cm-1": 1060, "symmetry": "A", "area_percent_of_strongest": 7, "kinetic_energy_and_motion": "B 55%, O 45%; stretches B–O"}, {"frequency_cm-1": 1080, "symmetry": "A", "area_percent_of_strongest": 72, "kinetic_energy_and_motion": "O 61%, B 39%; stretches B–O"}, {"frequency_cm-1": 1088, "symmetry": "B", "area_percent_of_strongest": 19, "kinetic_energy_and_motion": "B 62%, O 38%; stretches B–O"}, {"frequency_cm-1": 1112, "symmetry": "A", "area_percent_of_strongest": 15, "kinetic_energy_and_motion": "B 56%, O 44%; stretches B–O"}, {"frequency_cm-1": 1121, "symmetry": "B", "area_percent_of_strongest": 1, "kinetic_energy_and_motion": "B 70%, O 30%; stretches B–O"}, {"frequency_cm-1": 1131, "symmetry": "A", "area_percent_of_strongest": 9, "kinetic_energy_and_motion": "B 68%, O 32%; stretches B–O"}, {"frequency_cm-1": 1143, "symmetry": "B", "area_percent_of_strongest": "<1", "kinetic_energy_and_motion": "B 52%, O 47%; stretches B–O"}, {"frequency_cm-1": 1307, "symmetry": "A", "area_percent_of_strongest": 3, "kinetic_energy_and_motion": "B 75%, O 25%; stretches B–O"}, {"frequency_cm-1": 1316, "symmetry": "B", "area_percent_of_strongest": 2, "kinetic_energy_and_motion": "B 76%, O 24%; stretches B–O"}, {"frequency_cm-1": 1328, "symmetry": "A", "area_percent_of_strongest": 6, "kinetic_energy_and_motion": "B 76%, O 24%; stretches B–O"}, {"frequency_cm-1": 1360, "symmetry": "A", "area_percent_of_strongest": 3, "kinetic_energy_and_motion": "B 71%, O 29%; stretches B–O"}, {"frequency_cm-1": 1360, "symmetry": "B", "area_percent_of_strongest": "<1", "kinetic_energy_and_motion": "B 69%, O 30%; stretches B–O"}, {"frequency_cm-1": 1368, "symmetry": "B", "area_percent_of_strongest": 1, "kinetic_energy_and_motion": "B 70%, O 30%; stretches B–O"}, {"frequency_cm-1": 1369, "symmetry": "A", "area_percent_of_strongest": 1, "kinetic_energy_and_motion": "B 68%, O 32%; stretches B–O"}, {"frequency_cm-1": 1408, "symmetry": "B", "area_percent_of_strongest": 4, "kinetic_energy_and_motion": "B 70%, O 30%; stretches B–O"}], "optical_modes_by_where_symmetry_allows_them": {"Raman and infrared": "65A + 64B"}, "mean_electronic_permittivity": 2.75}, "ground_state": {"method": "r²SCAN", "program": "dft", "energy_above_hull_meV_per_atom": 0, "magnetic_order": "none"}, "notes_on_the_results": {"notes": ["Its lines under 50 cm⁻¹ aren't counted among the strongest, in the shares or in the efficiencies. They lie close to the laser's own line, and their areas go nearly as the inverse square of an unsure frequency. As calculated, and in percent of the strongest line above 50 cm⁻¹, the area is 14 at 39 cm⁻¹.", "The line at 293 cm⁻¹ is 92% as strong as the strongest, so a small error could make them change places.", "In the vibration at 297 cm⁻¹, with the largest move of an atom taken as 0.1 Å, the first-order changes of length include −0.07 to +0.10 Å for Ba–F (2.53 to 2.59 Å long, and changing most at 2.53) and −0.02 to +0.01 Å for Ba–O (2.71 to 3.16 Å long, and changing most at 2.96).", "For the three strongest lines above 50 cm⁻¹, the sites with at least 15% of the kinetic energy are: F1 (78%) in the A line at 297 cm⁻¹; F1 (76%) in the B line at 293 cm⁻¹; B4 (18%) in the A line at 1080 cm⁻¹. An element's sites are numbered in the structure's order."]}, "run_times": {"this_property": ["r²SCAN DFPT Γ-point phonons, permittivity and Born charges with their ground state (44 atoms, 24 k-points, further k-points of its own for the field's response): 5.0 min on 16 vCPUs (AMD EPYC).", "r²SCAN DFPT Raman tensors and χ⁽²⁾ with their ground state (44 atoms, 12 k-points, 3×3×3 k-mesh for the density and further k-points of its own for the field's response): 3.4 min on 16 vCPUs (Intel Xeon).", "Together these used 2.2 vCPU-hours."]}}